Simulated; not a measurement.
{"formula": "Sc2Rh4GaSn", "space_group": "R-3m", "property": "Bader charges", "method": {"name": "r²SCAN, with Bader's analysis of the density", "program": "our DFT code", "known_error": "In our tests on over 100 crystals, our DFT code's and VASP's mean charges of an element differed by 0.01 e in the median, and by about 0.3 e at most, in perchlorates, where our DFT code's match a calculation with all the electrons."}, "notes": ["A Bader charge is not an oxidation state: in a salt it's usually smaller, and in an alloy it also counts how the atoms share the space.", "Our own script averages the atoms' charges, and gives any maximum of the density on a bond between two like atoms of a non-metal or metalloid to those atoms.", "Electrons between the atoms, as in an electride, count as an atom's unless the density has a maximum there.", "The values leave out spin–orbit coupling."], "caution": "The crystal's structure or ground state is in some doubt; see the notes after the results.", "values": {"mean_charges_e": {"Sc": 1.58, "Rh": -0.97, "Ga": 0.32, "Sn": 0.39}, "mean_basin_volumes_Å3": {"Sc": 9.6, "Rh": 19.0, "Ga": 13.2, "Sn": 16.8}}, "structure": {"cell": {"a": 4.452, "c": 21.837}, "sites": [["Sc", "6c", 0, 0, 0.2523], ["Rh", "6c", 0, 0, 0.1226], ["Rh", "6c", 0, 0, 0.3732], ["Ga", "3a", 0, 0, 0], ["Sn", "3b", 0, 0, 0.5]], "relaxed_in": "r²SCAN", "starting_structure": "a calculated one from the Alexandria database"}, "ground_state": {"method": "r²SCAN", "program": "our DFT code", "energy_above_hull_meV_per_atom": 26, "magnetic_order": "ferromagnetic", "kind_of_order_is_decided_in_this_method": false}, "notes_on_the_results": {"notes": ["The remaining notes are on the crystal's structure and ground state.", "DFT often gives a metal weak moments that the real one lacks, so this one's may not be real."]}, "run_times": {"this_property": ["Our DFT code, r²SCAN single point with Bader charges (8 atoms, 864 k-points, spin-polarised): 23 s on 16 vCPUs (AMD EPYC)."]}}